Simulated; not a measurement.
{"material": "amorphous SiO₂/largely crystalline HfO₂ with an oxide layer of 75% Ga and 25% Sn", "family": "dipole layers between amorphous silica and largely crystalline hafnia", "design": {"dopant": "Ga", "codopant": "Sn", "share": 25}, "added_cations_1e14_per_cm2": {"Ga": 5.44, "Sn": 1.81}, "method": "Learned potentials made this structure. NEP89 quenched the two films, and PET-MAD relaxed them, and then, with every mass set to 25 u, melted the middle of the stack at 5000 K, held it at 3200 K for 4.5 ps, cooled it to 1400 K in 9 ps and then to 100 K, and relaxed it. r²SCAN at 500 eV (PAW, Γ point, dipole correction) then relaxed it for up to 12 steps, towards 0.12 eV/Å. Atoms tagged 0 stayed where the potentials put them, and those tagged 2 moved as one body. The undoped stacks' and crystalline oxides' values were calculated beforehand in the DFT code, with the same PAW files. A threshold shift is the vacuum step of a blank, which is the same stack with a layer of HfO₂, less this stack's.", "check_against_measurements": "This method missed its check: for six elements, differences between mean shifts were 0.32 V off, where 0.25 was allowed and predicting no change gives 0.44. That supports a large change's direction, and not its size. The other quantities are unchecked. No measured shift was compared for Ga. No measured shift was compared for Sn.", "limits": "There is no silicon channel, gate metal or fixed charge, and the layer was put at the interface by hand. The potentials have no explicit long-range electrostatics. PET-MAD's energies favour large dipoles more than r²SCAN's do, so it probably exaggerates differences between layers. The slab's free faces can set its gap. The melt's height is fixed by an assumed volume for each oxide, which the added thickness mostly repeats.", "note": "This is one small glass. Its step scatters from glass to glass by 0.6 to 1.2 V, depending on the layer, so only the mean of many is a prediction. A state's shares are as the DFT code divides it among the atoms, and another division would give other shares.", "zero_of_the_shifts": "The blank only adds HfO₂ to HfO₂, which should shift nothing, yet its vacuum step lies 0.26 ± 0.05 V from that of the stack with no layer, for an unknown cause. So the zero of these shifts is unsure by about that much, and those from the blank were mostly more negative than the measured ones.", "threshold_shift_of_all_cells_V": {"mean": 0.078, "standard_error": 0.067, "cells": 119, "mean_from_the_stack_with_no_layer": 0.344}, "r2SCAN": {"vacuum_step_hafnia_less_silica_eV": -1.936, "slab_gap_eV": 2.904, "highest_filled_state_shares": {"O": 0.94, "Si": 0.0, "Hf": 0.01, "Ga": 0.04, "Sn": 0.0}, "lowest_empty_state_shares": {"O": 0.58, "Si": 0.02, "Hf": 0.06, "Ga": 0.01, "Sn": 0.32}, "threshold_shift_V": 0.571, "largest_force_left_eV_per_angstrom": 0.26, "dopants": {"Ga": {"effective_coordination_number": 4.32, "oxygen_bond_angstrom": 1.875, "share_of_its_oxygens_on_Si": 0.28, "share_of_its_oxygens_on_Hf": 0.61}, "Sn": {"effective_coordination_number": 4.17, "oxygen_bond_angstrom": 1.991, "share_of_its_oxygens_on_Si": 0.25, "share_of_its_oxygens_on_Hf": 0.75}}, "Si_O_Si_bridges": 43, "oxygens_on_one_Si": 10, "O_O_bonds": 0}, "structure_from_the_learned_potentials": {"cell_angstrom": [10.5, 10.5, 29.0], "elements": "O O O O O Si Si O Si Si Si Si O O O O O O Si O O O Si O Si Si O Si Si O O O O O O Si O O O O Si O O O O Si Si Si O O O Si Si Si O O O O O O O Si O O O Si O O Si Si O O Hf O O O Hf Hf O O O O Hf O O Hf O O Hf O Hf O O O Hf O O O O O Hf Hf O O O O O O O Hf O O O O O O O Hf Hf Hf Hf O O O O O Hf O O Hf Hf O O Hf Hf O O Hf Hf O Hf Hf O O O O O Ga Sn Sn O Ga Ga O O O O O Ga O O O Ga Ga O", "tags": "000111011101001011000011101100111010001100010100101011000010011110001111122112112121112111222211122221122222211211121122211122222212112112111221111111111111111111111", "positions_angstrom": [[0.65, 7.372, 8.751], [7.923, 1.244, 8.979], [8.606, 9.774, 5.966], [1.93, 3.942, 12.945], [1.653, 1.421, 11.627], [8.07, 6.587, 10.038], [7.054, 9.508, 6.409], [8.704, 5.17, 14.315], [8.208, 2.802, 9.307], [5.525, 5.7, 11.852], [3.577, 5.791, 7.341], [4.819, 9.978, 14.518], [9.646, 9.429, 8.274], [1.666, 3.479, 5.414], [8.974, 7.92, 10.307], [0.365, 2.667, 7.512], [10.266, 4.849, 11.992], [4.339, 5.136, 10.846], [6.63, 6.561, 7.144], [2.725, 1.775, 7.036], [2.504, 6.864, 6.742], [7.392, 6.573, 8.589], [1.37, 2.373, 12.979], [9.81, 0.601, 10.99], [6.618, 3.063, 11.846], [6.426, 0.661, 8.717], [5.702, 0.251, 10.144], [10.302, 4.391, 10.44], [10.016, 9.482, 6.706], [9.395, 3.806, 5.642], [9.628, 2.978, 10.052], [9.206, 5.433, 9.851], [7.334, 10.408, 12.268], [0.58, 0.2, 6.523], [5.506, 1.931, 12.029], [1.262, 1.297, 7.526], [8.175, 3.65, 7.955], [7.003, 2.709, 5.715], [6.998, 3.307, 10.284], [1.404, 4.164, 10.122], [0.353, 3.848, 6.366], [1.536, 0.612, 8.954], [5.041, 6.431, 7.433], [4.801, 10.113, 12.833], [3.737, 4.37, 6.596], [4.805, 6.892, 14.715], [5.783, 1.675, 6.024], [3.136, 2.977, 6.03], [7.938, 2.59, 12.642], [4.432, 2.27, 5.297], [6.331, 10.214, 15.027], [7.929, 3.869, 6.368], [2.754, 5.178, 10.323], [0.854, 0.442, 10.522], [6.676, 9.743, 7.982], [6.801, 7.912, 6.239], [5.627, 1.62, 7.659], [6.175, 0.134, 5.583], [4.94, 6.524, 13.122], [0.434, 5.36, 6.982], [0.163, 8.031, 6.289], [10.271, 8.525, 9.508], [0.847, 9.283, 10.474], [6.154, 4.399, 12.567], [4.406, 8.435, 14.765], [0.928, 6.899, 7.195], [2.892, 5.455, 8.773], [7.207, 5.324, 6.257], [5.807, 0.353, 11.787], [1.183, 5.4, 12.567], [2.116, 6.138, 11.44], [3.382, 6.285, 15.396], [1.557, 10.222, 19.538], [1.562, 0.054, 21.69], [10.306, 8.159, 23.7], [5.246, 1.448, 18.236], [8.187, 6.537, 15.477], [3.309, 1.47, 22.173], [10.252, 2.444, 13.22], [8.415, 8.714, 18.046], [6.81, 0.101, 23.644], [9.076, 0.23, 14.314], [10.307, 6.719, 22.176], [4.99, 6.375, 18.156], [6.13, 6.56, 15.599], [8.534, 4.88, 19.46], [5.058, 7.834, 21.886], [10.029, 7.292, 16.289], [1.841, 0.365, 15.779], [10.242, 9.192, 19.744], [5.058, 9.307, 23.275], [8.569, 5.305, 21.69], [3.308, 0.101, 23.646], [8.555, 7.831, 21.888], [3.414, 2.29, 18.314], [3.3, 1.182, 20.083], [8.661, 3.226, 18.244], [6.804, 8.16, 23.703], [5.058, 2.585, 21.883], [6.81, 5.35, 23.645], [5.058, 4.056, 23.273], [1.555, 4.93, 19.596], [8.149, 2.691, 15.554], [10.311, 5.35, 23.65], [3.308, 5.352, 23.648], [3.309, 8.161, 23.7], [8.569, 0.054, 21.69], [1.561, 5.304, 21.691], [10.31, 0.099, 23.648], [10.148, 7.7, 18.29], [3.412, 3.896, 19.644], [8.559, 2.582, 21.888], [1.896, 1.669, 14.309], [10.388, 1.176, 19.755], [1.526, 8.592, 18.117], [1.558, 7.832, 21.889], [6.586, 3.9, 19.309], [3.354, 7.699, 18.495], [3.307, 6.721, 22.175], [6.806, 6.721, 22.176], [1.559, 9.306, 23.275], [2.027, 6.049, 17.898], [6.805, 6.407, 20.063], [4.022, 3.516, 16.822], [5.063, 0.058, 21.69], [10.31, 2.91, 23.697], [8.559, 9.305, 23.275], [6.807, 2.911, 23.699], [1.561, 2.582, 21.886], [1.561, 4.056, 23.275], [6.676, 7.668, 18.459], [3.311, 2.91, 23.7], [3.316, 9.17, 19.89], [5.046, 5.09, 19.659], [6.808, 1.472, 22.174], [10.327, 6.408, 19.836], [2.303, 0.665, 17.817], [8.562, 4.056, 23.274], [5.083, 10.36, 19.574], [6.937, 1.18, 20.076], [8.496, 10.271, 19.493], [10.31, 1.469, 22.173], [5.06, 5.306, 21.689], [3.258, 6.46, 20.101], [8.254, 6.186, 17.886], [8.141, 7.907, 14.158], [6.799, 6.425, 11.083], [10.368, 2.442, 18.319], [2.545, 4.66, 16.432], [1.22, 7.115, 15.218], [0.052, 1.252, 16.748], [9.034, 1.04, 12.543], [7.022, 2.228, 18.451], [1.522, 3.387, 17.989], [5.026, 8.89, 18.06], [3.8, 0.317, 15.421], [6.764, 9.145, 19.88], [0.95, 5.097, 15.493], [7.652, 9.584, 13.972], [0.836, 6.712, 13.399], [8.021, 0.756, 17.73], [10.354, 3.939, 19.821], [8.852, 3.431, 14.09], [8.841, 1.123, 16.018], [1.514, 9.033, 15.273]]}, "structure_after_r2SCAN": {"cell_angstrom": [10.5, 10.5, 29.0], "elements": "O O O O O Si Si O Si Si Si Si O O O O O O Si O O O Si O Si Si O Si Si O O O O O O Si O O O O Si O O O O Si Si Si O O O Si Si Si O O O O O O O Si O O O Si O O Si Si O O Hf O O O Hf Hf O O O O Hf O O Hf O O Hf O Hf O O O Hf O O O O O Hf Hf O O O O O O O Hf O O O O O O O Hf Hf Hf Hf O O O O O Hf O O Hf Hf O O Hf Hf O O Hf Hf O Hf Hf O O O O O Ga Sn Sn O Ga Ga O O O O O Ga O O O Ga Ga O", "tags": "000111011101001011000011101100111010001100010100101011000010011110001111122112112121112111222211122221122222211211121122211122222212112112111221111111111111111111111", "positions_angstrom": [[0.65, 7.372, 8.751], [7.923, 1.244, 8.979], [8.606, 9.774, 5.966], [2.03, 3.803, 12.673], [1.781, 1.23, 11.594], [8.11, 6.559, 10.017], [7.054, 9.508, 6.409], [8.962, 4.823, 14.383], [8.224, 2.795, 9.292], [5.634, 5.629, 11.901], [3.577, 5.791, 7.341], [5.205, 9.926, 14.47], [9.646, 9.429, 8.274], [1.666, 3.479, 5.414], [8.978, 7.912, 10.307], [0.365, 2.667, 7.512], [10.271, 4.731, 11.967], [4.362, 5.176, 10.935], [6.63, 6.561, 7.144], [2.725, 1.775, 7.036], [2.504, 6.864, 6.742], [7.392, 6.573, 8.589], [1.546, 2.246, 12.885], [9.883, 0.604, 10.797], [6.735, 2.982, 11.86], [6.426, 0.661, 8.717], [5.658, 0.254, 10.108], [10.336, 4.361, 10.393], [10.016, 9.482, 6.706], [9.395, 3.806, 5.642], [9.651, 2.964, 10.007], [9.272, 5.438, 9.811], [7.463, 10.308, 12.023], [0.58, 0.2, 6.523], [5.641, 1.84, 12.08], [1.262, 1.297, 7.526], [8.175, 3.65, 7.955], [7.003, 2.709, 5.715], [7.033, 3.289, 10.298], [1.436, 4.159, 10.08], [0.353, 3.848, 6.366], [1.536, 0.612, 8.954], [5.041, 6.431, 7.433], [4.985, 9.987, 12.804], [3.737, 4.37, 6.596], [5.333, 6.868, 14.861], [5.783, 1.675, 6.024], [3.136, 2.977, 6.03], [8.098, 2.487, 12.577], [4.432, 2.27, 5.297], [6.773, 10.116, 14.77], [7.929, 3.869, 6.368], [2.781, 5.182, 10.332], [0.935, 0.356, 10.47], [6.676, 9.743, 7.982], [6.801, 7.912, 6.239], [5.627, 1.62, 7.659], [6.175, 0.134, 5.583], [5.248, 6.435, 13.281], [0.434, 5.36, 6.982], [0.163, 8.031, 6.289], [10.27, 8.515, 9.498], [0.888, 9.211, 10.471], [6.227, 4.294, 12.59], [4.881, 8.391, 14.846], [0.928, 6.899, 7.195], [2.892, 5.455, 8.773], [7.207, 5.324, 6.257], [5.907, 0.282, 11.723], [1.196, 5.259, 12.529], [2.097, 6.12, 11.45], [3.978, 6.247, 15.694], [2.09, 9.411, 19.144], [2.103, -0.791, 21.3], [10.847, 7.314, 23.311], [5.773, 0.662, 17.859], [8.814, 6.48, 15.17], [3.85, 0.625, 21.784], [10.442, 2.224, 13.223], [8.926, 7.922, 17.608], [7.352, -0.744, 23.255], [9.388, -0.142, 13.94], [10.848, 5.874, 21.787], [5.518, 5.562, 17.821], [6.746, 6.609, 15.701], [9.058, 4.092, 19.113], [5.599, 6.988, 21.497], [10.664, 6.903, 15.996], [2.167, 0.08, 15.43], [10.754, 8.371, 19.375], [5.6, 8.462, 22.886], [9.11, 4.46, 21.301], [3.849, -0.744, 23.257], [9.096, 6.986, 21.499], [3.954, 1.487, 17.867], [3.831, 0.362, 19.648], [9.174, 2.428, 17.954], [7.346, 7.314, 23.313], [5.599, 1.74, 21.494], [7.351, 4.505, 23.256], [5.6, 3.211, 22.884], [2.109, 4.091, 19.263], [8.32, 2.13, 15.446], [10.852, 4.505, 23.261], [3.85, 4.506, 23.258], [3.85, 7.316, 23.311], [9.11, -0.792, 21.301], [2.102, 4.458, 21.302], [10.852, -0.746, 23.258], [10.672, 6.876, 18.021], [3.914, 3.017, 19.301], [9.1, 1.737, 21.498], [2.263, 1.66, 14.196], [10.907, 0.353, 19.373], [2.061, 7.808, 17.701], [2.099, 6.987, 21.5], [7.108, 3.082, 18.971], [3.88, 6.879, 18.088], [3.848, 5.876, 21.786], [7.347, 5.876, 21.787], [2.1, 8.461, 22.886], [2.418, 5.278, 17.637], [7.34, 5.565, 19.665], [4.641, 3.039, 16.663], [5.604, -0.787, 21.3], [10.851, 2.064, 23.308], [9.1, 8.46, 22.886], [7.348, 2.066, 23.31], [2.102, 1.737, 21.497], [2.102, 3.21, 22.886], [7.183, 6.843, 18.034], [3.852, 2.065, 23.31], [3.835, 8.354, 19.492], [5.545, 4.242, 19.266], [7.349, 0.627, 21.785], [10.882, 5.573, 19.568], [2.633, -0.026, 17.464], [9.103, 3.21, 22.885], [5.611, 9.542, 19.189], [7.462, 0.357, 19.694], [8.995, 9.458, 19.089], [10.851, 0.624, 21.784], [5.601, 4.461, 21.3], [3.8, 5.62, 19.717], [8.954, 5.447, 17.595], [8.393, 7.632, 13.716], [6.878, 6.342, 11.096], [10.892, 1.697, 18.011], [3.093, 4.033, 16.153], [1.917, 6.863, 15.053], [0.402, 0.699, 16.34], [9.18, 0.939, 12.378], [7.527, 1.456, 18.077], [2.067, 2.633, 17.491], [5.537, 8.107, 17.704], [4.201, 0.314, 15.366], [7.296, 8.322, 19.474], [1.792, 4.804, 15.02], [7.891, 9.311, 13.568], [0.799, 6.477, 13.492], [8.483, -0.037, 17.355], [10.916, 3.1, 19.44], [9.006, 3.1, 14.132], [9.147, 0.566, 15.69], [2.069, 8.785, 14.784]]}, "run_times": ["melt and quench of 2 cells with the learned potential PET-MAD, 64 runs (165 atoms): 4,170 to 7,216 s each on 4 vCPUs (AMD EPYC).", "r²SCAN relaxation, 128 runs (165 atoms): 129 to 1,462 s each on 16 vCPUs (AMD EPYC, Intel Xeon).", "HSE06 single point, 4 runs (165 atoms): 573 to 1,313 s each on 16 vCPUs (AMD EPYC, Intel Xeon)."]}